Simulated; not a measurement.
{"step": "AlH2(N(CH3)3)* → AlH2* + N(CH3)3*", "face": "Ir(111)", "about": "Part of a network of reactions for the thermal atomic layer deposition of Ir on itself. The slab was cut from the crystal at rev-vdW-DF2's lattice (a = 3.859 Å), and is 11.1 Å thick, with its lowest 67% of atoms held. In rev-vdW-DF2's tests of this slab with Cl, CO and an adatom, a finer k-mesh than the energies' moved an energy of adsorption by up to 0.02 eV (1.0%), a wider cell (where the site was the same) by 0.05 eV (2.3%), and more held layers by 0.06 eV (2.9%), where the percentages are of those energies' mean size.", "method": "Plane-wave PAW DFT in our DFT code. rev-vdW-DF2 made the structures and vibrations, from starts that learned potentials proposed, and r²SCAN+rVV10, optB88-vdW and RPBE are single points on those structures. optB88-vdW is close kin to rev-vdW-DF2, so their agreement shows little, and RPBE has no dispersion, so it binds large fragments too weakly. A star marks what is adsorbed. Each fragment is alone in its cell on a clean face, where a film that grows is crowded and rough. Energies are electronic, with no zero-point energy unless they say so. The slab is Ir96, with its lowest 64 atoms held, in a cell of 1.03 nm² by 32.5 Å, with a dipole correction. Its k-mesh is 2×2 shifted for structures and 3×3 shifted for energies, which are extrapolated from a Gaussian smearing of 0.2 eV. Each energy had a search for lower electronic states. rev-vdW-DF2's also tested for a magnet, and the other methods have spin only where it found one. Wavenumbers are with the slab held still, so by the reduced mass the stretch of a bond to one of its atoms is too low, by up to about half where that atom is much the lighter. Reactants and products are each at their lowest found, and apart, from runs that aren't among those timed here. Atoms count as bonded within 1.22 times the sum of their covalent radii plus 0.1 Å, and hollows of different stacking aren't told apart.", "search": "The learned potential PET-MAD began 18 scans and 40 guesses with the bonds half made, and refined the lowest, which it also tried at 24 other places. Another learned potential climbed from 32 copies of the lowest tops. DFT tried 3 of the lowest paths, and a lower one may exist. Moves between sites and conformers are taken to be faster than the step. One calculator jumped between all these structures, which is the likely cause of any warning on its trajectory's energy.", "known_errors": ["Against 15 barriers of small molecules on Ru, Rh, Ir and NiAl, derived from measurements (three are those of functionals that match molecular beams, one of them RPBE), the mean absolute error was 0.41 eV (46% of the mean size) in rev-vdW-DF2, 0.50 (55%) in r²SCAN+rVV10, 0.35 (39%) in optB88-vdW and 0.16 (18%) in RPBE. On average rev-vdW-DF2 put the 7 from the gas 0.56 eV (77%) too low, the 5 splittings on the surface 0.29 eV (31%) too low and the 3 recombinations 0.28 eV (22%) too high. In rev-vdW-DF2, 29 differences between them of over 0.2 eV (0.87 on average) were 58% off, and 86% had the right sign. So rev-vdW-DF2 missed our pass mark (0.2 eV and 25%, with differences under 50% off and 85% right in sign). RPBE met it. Trends between faces are barely tested. No measured case had a halogen, a precursor or a large ligand, or was on Mo or a silicide.", "In all 26 whole reactions that were checked against tabulated enthalpies (of metal halides, carbonyls and RuO₄), all four methods put the way from the gaseous precursor to the film too far uphill, by a mean 1.6 to 1.9 eV a molecule (47% to 57% of the mean size). Their spread doesn't show this error, and how it's shared among the steps is unknown.", "A random 162 steps were searched again on PET-MAD alone, about three times as hard and from another seed. In rev-vdW-DF2 its top was over 0.1 eV lower (about 14% of a typical barrier) in 24, and that much higher in 11. Only 10 of the lower ones were converged saddles that lead to the products, and those were at most 0.5 eV lower.", "As a test of the program alone, VASP made r²SCAN+rVV10 single points on the same structures for 1099 steps of smaller fragments without spin. Its barriers differed from our DFT code's by a mean 0.004 eV (0.6% of their mean size), and by at most 0.03."], "outcome": "The top is a saddle that was converged on DFT's forces, with a negative curvature along its mode. DFT relaxations from its two sides gave the structures before and after it. Those could stop at 0.05 eV/Å, so either may be a shelf and no true minimum.", "top_above_the_reactants_eV": {"rev-vdW-DF2": 1.49, "r²SCAN+rVV10": 1.72, "optB88-vdW": 1.46, "RPBE": 1.52, "range": "0.26 eV, 17% of their mean size (0.26 eV without RPBE)"}, "reaction_energy_eV": {"rev-vdW-DF2": 0.35, "r²SCAN+rVV10": 0.43, "optB88-vdW": 0.29, "RPBE": 0.79, "range": "0.50 eV, 108% of their mean size (0.14 eV without RPBE)", "signs": "agree"}, "rates": {"about": "By transition-state theory, at kT/h over the highest in free energy of the top and the two sides, with no tunnelling, diffusion or count of equivalent paths. Where two fragments meet, a constant is per site, and is to be multiplied by both coverages. The adsorbate's atoms vibrate harmonically on a rigid slab, with imaginary modes and those under 50 cm⁻¹ raised to that, which understates the entropy of what is loosely bound.", "°C": [200, 300, 400], "forward": {"rev-vdW-DF2_zero_point_change_to_the_top_eV": -0.11, "rev-vdW-DF2_prefactor_over_the_top_at_300_°C_per_s": "1.9e+13", "log10_rate_constant_per_s": {"rev-vdW-DF2": [-1.6, 1.1, 2.9], "r²SCAN+rVV10": [-4.0, -0.9, 1.3], "optB88-vdW": [-1.3, 1.3, 3.1], "RPBE": [-1.8, 0.9, 2.8], "range": [2.7, 2.2, 1.8], "range_without_RPBE": [2.7, 2.2, 1.8]}}, "backward": {"rev-vdW-DF2_zero_point_change_to_the_top_eV": -0.07, "rev-vdW-DF2_prefactor_over_the_top_at_300_°C_per_s": "8.2e+13", "log10_rate_constant_per_s": {"rev-vdW-DF2": [2.4, 4.5, 5.9], "r²SCAN+rVV10": [0.9, 3.2, 4.9], "optB88-vdW": [2.1, 4.2, 5.7], "RPBE": [6.9, 8.2, 9.1], "range": [6.0, 5.0, 4.2], "range_without_RPBE": [1.5, 1.3, 1.0]}}}, "in_rev-vdW-DF2": {"apart": {"AlH2(N(CH3)3)*": "Al to 3 Ir; H to 1 Ir (×2)", "AlH2*": "Al to 3 Ir; H to 1 Ir", "N(CH3)3*": "N to 1 Ir"}, "along_the_path": {"before": {"eV_against_the_top_on_the_structures_mesh": -1.49, "parting_Al1–N6_Å": 1.98, "bonded": "Al to 3 Ir; H to 1 Ir (×2)"}, "top": {"eV_against_the_top_on_the_structures_mesh": 0.0, "parting_Al1–N6_Å": 3.37, "bonded": "Al to 3 Ir; H to 1 Ir (×2)"}, "after": {"eV_against_the_top_on_the_structures_mesh": -0.15, "parting_Al1–N6_Å": 3.9, "bonded": "Al to 3 Ir; H to 1 Ir (×2)"}}, "at_the_top": {"bonds_to_the_slab_Å": {"Al1–Ir(s)": [2.38, 2.48, 2.52], "H15–Ir(s)": [1.65], "H16–Ir(s)": [1.65]}, "own_bonds_Å": {"C2–N6": 1.46, "N6–C7": 1.46, "N6–C11": 1.46, "Al1–H15": 1.97, "Al1–H16": 2.0}, "bader_charge_e": 1.11, "bader_charges_e": {"Al1": 1.62, "C2": 0.32, "N6": -0.96, "C7": 0.32, "C11": 0.32}, "work_function_eV": {"clean": 5.75, "with_it": 4.47}, "d_band_centre_of_the_bonded_atoms_when_clean_eV": -2.13, "largest_move_of_a_slab_atom_Å": 0.15, "wavenumbers_cm-1": "75i 30 43 58 94 109 173 219 259 270 287 324 369 375 396 411 418 558 624 814 1017 1020 1030 1072 1078 1156 1245 1255 1379 1385 1411 1416 1418 1422 1436 1444 1453 1816 1830 2815 2825 2835 2925 2945 2956 2982 2991 3000", "structure_Å": "Al1 0.00 0.00 1.89; C2 -3.67 0.91 3.61; H3 -4.38 1.22 2.83; H4 -3.46 -0.16 3.48; H5 -4.15 1.07 4.61; N6 -2.44 1.68 3.48; C7 -2.70 3.12 3.51; H8 -1.77 3.68 3.31; H9 -3.43 3.38 2.74; H10 -3.09 3.44 4.50; C11 -1.49 1.32 4.52; H12 -1.88 1.54 5.54; H13 -0.55 1.88 4.39; H14 -1.27 0.24 4.48; H15 0.24 1.95 1.74; H16 1.82 -0.84 1.76; Ir(s) -1.27 -0.78 0.04; Ir(s) 1.62 -0.77 0.12; Ir(s) 0.19 1.72 0.11"}}, "notes_on_the_results": {"doubts": ["AlH2* is 0.24 eV higher in rev-vdW-DF2 in the lowest pose found with no bond past the usual limit."]}, "run_times": ["a search for a fragment's poses with the learned potential PET-MAD (112 atoms): 959 s on 16 vCPUs (AMD EPYC).", "a search for a step's saddles with the learned potential PET-MAD (112 atoms): 2,117 s on 16 vCPUs (AMD EPYC).", "rev-vdW-DF2 search for a saddle and its ends in our DFT code, with the learned potential PET-MAD choosing the steps, 2 runs (112 atoms): 1,411 to 2,154 s each on 16 vCPUs (AMD EPYC).", "rev-vdW-DF2 relaxation of a slab in our DFT code (96 atoms): 58 s on 16 vCPUs (AMD EPYC).", "rev-vdW-DF2 single point on a slab in our DFT code, with a search for lower electronic states, 3 runs (96 to 112 atoms): 35 to 669 s each on 16 vCPUs (AMD EPYC).", "r²SCAN+rVV10 single point on a slab in our DFT code, with a search for lower electronic states, 2 runs (96 to 112 atoms): 256 to 351 s each on 16 vCPUs (AMD EPYC).", "optB88-vdW single point on a slab in our DFT code, with a search for lower electronic states, 2 runs (96 to 112 atoms): 82 to 89 s each on 16 vCPUs (AMD EPYC).", "RPBE single point on a slab in our DFT code, with a search for lower electronic states, 2 runs (96 to 112 atoms): 69 to 94 s each on 16 vCPUs (AMD EPYC).", "searches for saddles and their ends with a learned potential, and not DFT (112 atoms): 19 s on one shared H100.", "rev-vdW-DF2 force constants of an adsorbate by finite differences in our DFT code, 3 runs (112 atoms): 1,101 to 1,216 s each on 16 vCPUs (AMD EPYC, Intel Xeon)."]}